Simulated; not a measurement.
{"series": "HfO2 with 4 Gd on cation sites and 2 anion vacancies, in a cell of 32 formula units, as a (001) film", "what_changes": "the strain", "about": "These values are gathered from the members' own records, and the series may have further members that aren't given here. A pair of members is compared in the methods that have both. The methods disagree on it if two put it in opposite orders, each by more than any stated margin, and it's otherwise too close to tell if one is within that margin. Signs are counted likewise. A percentage is null where the mean size is within the margin. Agreement between methods doesn't show that they're right.", "quantities": [{"quantity": "the monoclinic (P2₁/c) phase's energy over that of the polar phase in the film's named orientation, in meV per formula unit", "methods_and_checks": ["DFT, from structures that the learned potential PET-MAD proposed. Each semilocal functional has its own relaxations, and any other method is a single point on those of r²SCAN+rVV10. A film is a bulk cell, strained from its own composition's stress-free polar phase. This phase takes its lowest orientation on that plane in r²SCAN+rVV10, while the polar one that it's set against isn't turned. The other methods mostly keep that orientation, which needn't be their lowest. The nearest checks against measurements follow, for r²SCAN+rVV10. The tetragonal phase's energy over the monoclinic's at 0 K, against the heats of that change in hot HfO2 and ZrO2: 28% too high on 2 values (mark 30%); the change is 98% off. This missed our marks. Whether the dopants with which one lab found a high remanent polarisation (Y, La, Sr, Ba, Nd, Sm and Er) favour polar over monoclinic HfO2, at 6.25%, more than those with a low one (Al, Ga, In, Mg, Co and Ni): 42 of 42 pairs go the right way. This met our marks. The order within either group wasn't tested. Which way HfO2's phases move with more Y, Sr, Ba, Mg or Ce, against experiment: 5 of 6 go the right way. This met our marks. The wrong one is Mg's."], "members": [{"member": "-2%", "r²SCAN": -17.0, "PBEsol": -14.4, "LDA": -1.1, "HSE06": -20.6}, {"member": "0%", "r²SCAN": -22.4, "PBEsol": -22.9, "LDA": -11.9, "HSE06": -27.2}, {"member": "2%", "note": "The polar phase isn't kept in r²SCAN.", "PBEsol": -59.2, "LDA": -49.2, "HSE06": -59.7}]}, {"quantity": "the tetragonal (P4₂/nmc) phase's energy over that of the polar phase in the film's named orientation, in meV per formula unit", "methods_and_checks": ["DFT, from structures that the learned potential PET-MAD proposed. Each semilocal functional has its own relaxations, and any other method is a single point on those of r²SCAN+rVV10. A film is a bulk cell, strained from its own composition's stress-free polar phase. This phase takes its lowest orientation on that plane in r²SCAN+rVV10, while the polar one that it's set against isn't turned. The other methods mostly keep that orientation, which needn't be their lowest. The nearest checks against measurements follow, for r²SCAN+rVV10. The tetragonal phase's energy over the monoclinic's at 0 K, against the heats of that change in hot HfO2 and ZrO2: 28% too high on 2 values (mark 30%); the change is 98% off. This missed our marks. Whether the dopants with which one lab found a high remanent polarisation (Y, La, Sr, Ba, Nd, Sm and Er) favour polar over monoclinic HfO2, at 6.25%, more than those with a low one (Al, Ga, In, Mg, Co and Ni): 42 of 42 pairs go the right way. This met our marks. The order within either group wasn't tested. Which way HfO2's phases move with more Y, Sr, Ba, Mg or Ce, against experiment: 5 of 6 go the right way. This met our marks. The wrong one is Mg's."], "members": [{"member": "-2%", "note": "Its own record lists a doubt. The cell that is listed as tetragonal is so only on average. It has distorted with the cell's own period, and only 57% of the Hf and Zr that could have eight bonds keep them. An undistorted tetragonal phase would lie higher.", "r²SCAN": -12.3, "PBEsol": -17.5, "LDA": -31.1, "HSE06": -21.1}, {"member": "0%", "note": "Its own record lists a doubt. The cell that is listed as tetragonal is so only on average. It has distorted with the cell's own period, and only 24% of the Hf and Zr that could have eight bonds keep them. An undistorted tetragonal phase would lie higher.", "r²SCAN": 4.0, "PBEsol": 1.5, "LDA": -5.2, "HSE06": 0.2}, {"member": "2%", "note": "The polar phase isn't kept in r²SCAN. Its own record lists a doubt. The cell that is listed as tetragonal is so only on average. It has distorted with the cell's own period, and only 5% of the Hf and Zr that could have eight bonds keep them. An undistorted tetragonal phase would lie higher.", "PBEsol": -5.1, "LDA": -5.0, "HSE06": -4.8}]}, {"quantity": "the best-oriented polar phase's energy over that of the polar phase in the film's named orientation, in meV per formula unit", "methods_and_checks": ["DFT, from structures that the learned potential PET-MAD proposed. Each semilocal functional has its own relaxations, and any other method is a single point on those of r²SCAN+rVV10. A film is a bulk cell, strained from its own composition's stress-free polar phase. This phase takes its lowest orientation on that plane in r²SCAN+rVV10, while the polar one that it's set against isn't turned. The other methods mostly keep that orientation, which needn't be their lowest. The nearest checks against measurements follow, for r²SCAN+rVV10. The tetragonal phase's energy over the monoclinic's at 0 K, against the heats of that change in hot HfO2 and ZrO2: 28% too high on 2 values (mark 30%); the change is 98% off. This missed our marks. Whether the dopants with which one lab found a high remanent polarisation (Y, La, Sr, Ba, Nd, Sm and Er) favour polar over monoclinic HfO2, at 6.25%, more than those with a low one (Al, Ga, In, Mg, Co and Ni): 42 of 42 pairs go the right way. This met our marks. The order within either group wasn't tested. Which way HfO2's phases move with more Y, Sr, Ba, Mg or Ce, against experiment: 5 of 6 go the right way. This met our marks. The wrong one is Mg's."], "members": [{"member": "-2%", "r²SCAN+rVV10": -24.8, "r²SCAN": -24.0, "PBEsol": -23.4, "LDA": -24.4, "HSE06": -31.9}, {"member": "0%", "r²SCAN+rVV10": 0.0, "r²SCAN": 0.0, "PBEsol": 0.0, "LDA": 0.0, "HSE06": 0.0}, {"member": "2%", "note": "The polar phase isn't kept in r²SCAN.", "r²SCAN+rVV10": -17.1, "PBEsol": -15.8, "LDA": -16.4, "HSE06": -11.8}], "agreement": {"margin": 2.0, "all methods": {"on_each_member's_sign": {"agree": 2, "disagree": 0, "too_close_to_tell": 1}, "on_each_pair's_order": {"agree": 3, "disagree": 0}}, "PBEsol against r²SCAN+rVV10": {"on_each_member's_sign": {"agree": 2, "disagree": 0, "too_close_to_tell": 1}, "on_each_pair's_order": {"agree": 3, "disagree": 0}, "mean_difference": 0.9, "mean_absolute_difference_as_percent_of_the_mean_size": 6.4, "mean_absolute_difference_in_changes_between_members_as_percent_of_their_mean_size": 5.6}, "LDA against r²SCAN+rVV10": {"on_each_member's_sign": {"agree": 2, "disagree": 0, "too_close_to_tell": 1}, "on_each_pair's_order": {"agree": 3, "disagree": 0}, "mean_difference": 0.367, "mean_absolute_difference_as_percent_of_the_mean_size": 2.6, "mean_absolute_difference_in_changes_between_members_as_percent_of_their_mean_size": 2.8}, "HSE06 against r²SCAN+rVV10": {"on_each_member's_sign": {"agree": 2, "disagree": 0, "too_close_to_tell": 1}, "on_each_pair's_order": {"agree": 3, "disagree": 0}, "mean_difference": -0.6, "mean_absolute_difference_as_percent_of_the_mean_size": 29.6, "mean_absolute_difference_in_changes_between_members_as_percent_of_their_mean_size": 50.0}, "r²SCAN against r²SCAN+rVV10": {"on_each_member's_sign": {"agree": 1, "disagree": 0, "too_close_to_tell": 1}, "on_each_pair's_order": {"agree": 1, "disagree": 0}, "mean_difference": 0.4, "mean_absolute_difference_as_percent_of_the_mean_size": 3.2, "mean_absolute_difference_in_changes_between_members_as_percent_of_their_mean_size": 3.2}}}, {"quantity": "the polar phase's gap, in eV", "methods_and_checks": ["DFT, from structures that the learned potential PET-MAD proposed. Each semilocal functional has its own relaxations, and any other method is a single point on those of r²SCAN+rVV10. A film is a bulk cell, strained from its own composition's stress-free polar phase. The gap counts a defect's level. The nearest checks against measurements follow. The HSE06 gap, against a film of Hf0.5Zr0.5O2: 6% too high on 1 value (mark 10%). This met our marks."], "members": [{"member": "-2%", "r²SCAN+rVV10": 4.3, "r²SCAN": 4.37, "PBEsol": 3.87, "LDA": 3.84, "HSE06": 5.47}, {"member": "0%", "r²SCAN+rVV10": 4.25, "r²SCAN": 4.31, "PBEsol": 3.82, "LDA": 3.81, "HSE06": 5.39}, {"member": "2%", "note": "The polar phase isn't kept in r²SCAN.", "r²SCAN+rVV10": 4.22, "PBEsol": 3.79, "LDA": 3.73, "HSE06": 5.36}], "agreement": {"margin": 0.03, "all methods": {"on_each_member's_sign": {"agree": 3, "disagree": 0}, "on_each_pair's_order": {"agree": 1, "disagree": 0, "too_close_to_tell": 2}}, "PBEsol against r²SCAN+rVV10": {"on_each_member's_sign": {"agree": 3, "disagree": 0}, "on_each_pair's_order": {"agree": 2, "disagree": 0, "too_close_to_tell": 1}, "mean_difference": -0.43, "mean_absolute_difference_as_percent_of_the_mean_size": 10.1, "mean_absolute_difference_in_changes_between_members_as_percent_of_their_mean_size": 0.0}, "LDA against r²SCAN+rVV10": {"on_each_member's_sign": {"agree": 3, "disagree": 0}, "on_each_pair's_order": {"agree": 1, "disagree": 0, "too_close_to_tell": 2}, "mean_difference": -0.463, "mean_absolute_difference_as_percent_of_the_mean_size": 10.9, "mean_absolute_difference_in_changes_between_members_as_percent_of_their_mean_size": 62.5}, "HSE06 against r²SCAN+rVV10": {"on_each_member's_sign": {"agree": 3, "disagree": 0}, "on_each_pair's_order": {"agree": 2, "disagree": 0, "too_close_to_tell": 1}, "mean_difference": 1.15, "mean_absolute_difference_as_percent_of_the_mean_size": 27.0, "mean_absolute_difference_in_changes_between_members_as_percent_of_their_mean_size": 37.5}, "r²SCAN against r²SCAN+rVV10": {"on_each_member's_sign": {"agree": 2, "disagree": 0}, "on_each_pair's_order": {"agree": 1, "disagree": 0}, "mean_difference": 0.065, "mean_absolute_difference_as_percent_of_the_mean_size": 1.5, "mean_absolute_difference_in_changes_between_members_as_percent_of_their_mean_size": 20.0}}}, {"quantity": "the barrier to uniform reversal by the tetragonal structure, in meV per formula unit", "methods_and_checks": ["DFT, from structures that the learned potential PET-MAD proposed. Each semilocal functional has its own relaxations, and any other method is a single point on those of r²SCAN+rVV10. A film is a bulk cell, strained from its own composition's stress-free polar phase. A barrier is its top over the starting state, so it leaves out the larger climb from any lower structure on the way. Barriers have no measured values. The nearest checks against measurements follow, for r²SCAN+rVV10. The steepest slope of a uniform reversal's energy against its polarisation, on the route where it's least, against the coercive fields along c of (111) HfO2 films with Ce, Y or Zr: 7.7 times as large on 5 values (mark 50%). This missed our marks. Films switch by nuclei and moving walls."], "members": [{"member": "-2%", "note": "Its own record lists a doubt. In LDA, the reversed state of the route by the tetragonal structure relaxed to a structure nearer to the tetragonal phase.", "r²SCAN+rVV10": 46.6, "r²SCAN": 50.0, "PBEsol": 41.6, "HSE06": 42.8}, {"member": "0%", "note": "Its own record lists a doubt. In LDA, the reversed state of the route by the tetragonal structure relaxed to a structure nearer to the tetragonal phase.", "r²SCAN+rVV10": 45.5, "r²SCAN": 46.5, "PBEsol": 41.7, "HSE06": 43.1}, {"member": "2%", "note": "No value, as the reversed state relaxed to a structure nearer to the tetragonal phase."}], "agreement": {"margin": 2.0, "all methods": {"on_each_member's_sign": {"agree": 2, "disagree": 0}, "on_each_pair's_order": {"agree": 0, "disagree": 0, "too_close_to_tell": 1}}, "r²SCAN against r²SCAN+rVV10": {"on_each_member's_sign": {"agree": 2, "disagree": 0}, "on_each_pair's_order": {"agree": 0, "disagree": 0, "too_close_to_tell": 1}, "mean_difference": 2.2, "mean_absolute_difference_as_percent_of_the_mean_size": 4.8, "mean_absolute_difference_in_changes_between_members_as_percent_of_their_mean_size": null}, "PBEsol against r²SCAN+rVV10": {"on_each_member's_sign": {"agree": 2, "disagree": 0}, "on_each_pair's_order": {"agree": 0, "disagree": 0, "too_close_to_tell": 1}, "mean_difference": -4.4, "mean_absolute_difference_as_percent_of_the_mean_size": 9.6, "mean_absolute_difference_in_changes_between_members_as_percent_of_their_mean_size": null}, "HSE06 against r²SCAN+rVV10": {"on_each_member's_sign": {"agree": 2, "disagree": 0}, "on_each_pair's_order": {"agree": 0, "disagree": 0, "too_close_to_tell": 1}, "mean_difference": -3.1, "mean_absolute_difference_as_percent_of_the_mean_size": 6.7, "mean_absolute_difference_in_changes_between_members_as_percent_of_their_mean_size": null}}}, {"quantity": "the barrier to uniform reversal across the cation planes, in meV per formula unit", "methods_and_checks": ["DFT, from structures that the learned potential PET-MAD proposed. Each semilocal functional has its own relaxations, and any other method is a single point on those of r²SCAN+rVV10. A film is a bulk cell, strained from its own composition's stress-free polar phase. A barrier is its top over the starting state, so it leaves out the larger climb from any lower structure on the way. Barriers have no measured values. The nearest checks against measurements follow, for r²SCAN+rVV10. The steepest slope of a uniform reversal's energy against its polarisation, on the route where it's least, against the coercive fields along c of (111) HfO2 films with Ce, Y or Zr: 7.7 times as large on 5 values (mark 50%). This missed our marks. Films switch by nuclei and moving walls."], "members": [{"member": "-2%", "r²SCAN+rVV10": 187.4, "r²SCAN": 192.7, "PBEsol": 180.5, "LDA": 185.5, "HSE06": 204.5}, {"member": "0%", "r²SCAN+rVV10": 179.6, "r²SCAN": 188.3, "PBEsol": 176.0, "LDA": 176.8, "HSE06": 201.9}, {"member": "2%", "note": "The polar phase isn't kept in r²SCAN.", "r²SCAN+rVV10": 183.3, "PBEsol": 179.7, "LDA": 174.1, "HSE06": 209.3}], "agreement": {"margin": 2.0, "all methods": {"on_each_member's_sign": {"agree": 3, "disagree": 0}, "on_each_pair's_order": {"agree": 1, "disagree": 2}}, "PBEsol against r²SCAN+rVV10": {"on_each_member's_sign": {"agree": 3, "disagree": 0}, "on_each_pair's_order": {"agree": 2, "disagree": 0, "too_close_to_tell": 1}, "mean_difference": -4.7, "mean_absolute_difference_as_percent_of_the_mean_size": 2.6, "mean_absolute_difference_in_changes_between_members_as_percent_of_their_mean_size": 42.3}, "LDA against r²SCAN+rVV10": {"on_each_member's_sign": {"agree": 3, "disagree": 0}, "on_each_pair's_order": {"agree": 2, "disagree": 1}, "mean_difference": -4.63, "mean_absolute_difference_as_percent_of_the_mean_size": 2.5, "mean_absolute_difference_in_changes_between_members_as_percent_of_their_mean_size": 93.6}, "HSE06 against r²SCAN+rVV10": {"on_each_member's_sign": {"agree": 3, "disagree": 0}, "on_each_pair's_order": {"agree": 2, "disagree": 1}, "mean_difference": 21.8, "mean_absolute_difference_as_percent_of_the_mean_size": 11.9, "mean_absolute_difference_in_changes_between_members_as_percent_of_their_mean_size": 114.1}, "r²SCAN against r²SCAN+rVV10": {"on_each_member's_sign": {"agree": 2, "disagree": 0}, "on_each_pair's_order": {"agree": 1, "disagree": 0}, "mean_difference": 7.0, "mean_absolute_difference_as_percent_of_the_mean_size": 3.8, "mean_absolute_difference_in_changes_between_members_as_percent_of_their_mean_size": 43.6}}}, {"quantity": "the barrier on the lowest free path found, in meV per formula unit", "methods_and_checks": ["DFT, from structures that the learned potential PET-MAD proposed. Each semilocal functional has its own relaxations, and any other method is a single point on those of r²SCAN+rVV10. A film is a bulk cell, strained from its own composition's stress-free polar phase. A barrier is its top over the starting state, so it leaves out the larger climb from any lower structure on the way. On a free path the rows of atoms needn't reverse in step, so its barrier depends on the cell's size. The main method is r²SCAN+rVV10. The other methods have only the saddle that is highest in the main one. Barriers have no measured values. The nearest checks against measurements follow, for r²SCAN+rVV10. The steepest slope of a uniform reversal's energy against its polarisation, on the route where it's least, against the coercive fields along c of (111) HfO2 films with Ce, Y or Zr: 7.7 times as large on 5 values (mark 50%). This missed our marks. Films switch by nuclei and moving walls."], "members": [{"member": "-2%", "note": "Its own record lists a doubt. r²SCAN+rVV10 found no saddle near the free path's top, which was only relaxed across PET-MAD's path, and wasn't relaxed in other functionals.", "r²SCAN+rVV10": 42.7, "HSE06": 40.1}, {"member": "0%", "note": "Its own record lists a doubt. r²SCAN+rVV10 found no saddle near the free path's top, which was only relaxed across PET-MAD's path, and wasn't relaxed in other functionals.", "r²SCAN+rVV10": 41.8, "HSE06": 39.3}, {"member": "2%", "note": "The polar phase isn't kept in r²SCAN. Not every route had a reversed state to search towards.", "r²SCAN+rVV10": 36.7, "PBEsol": 34.7, "LDA": 36.7, "HSE06": 34.8}], "agreement": {"margin": 2.0, "all methods": {"on_each_member's_sign": {"agree": 3, "disagree": 0}, "on_each_pair's_order": {"agree": 2, "disagree": 0, "too_close_to_tell": 1}}, "HSE06 against r²SCAN+rVV10": {"on_each_member's_sign": {"agree": 3, "disagree": 0}, "on_each_pair's_order": {"agree": 2, "disagree": 0, "too_close_to_tell": 1}, "mean_difference": -2.33, "mean_absolute_difference_as_percent_of_the_mean_size": 5.8, "mean_absolute_difference_in_changes_between_members_as_percent_of_their_mean_size": 11.7}}}, {"quantity": "the polarisation that reverses by the tetragonal structure, in μC/cm²", "methods_and_checks": ["DFT, from structures that the learned potential PET-MAD proposed. Each semilocal functional has its own relaxations, and any other method is a single point on those of r²SCAN+rVV10. A film is a bulk cell, strained from its own composition's stress-free polar phase. The nearest checks against measurements follow, for r²SCAN+rVV10. The polarisation by the tetragonal route, against spontaneous ones inferred from Y-doped HfO2 films: 12% off on 3 values (mark 20%). This met our marks. That polarisation, against √3 times the remanent one of (111) HfO2 films with Ce, Y or Zr: 2.1 times as large on 5 values (mark 20%); the changes are 46% off; 2 of 2 go the right way. This missed our marks. A remanent value counts only the part of a film that is polar and switches."], "members": [{"member": "-2%", "note": "Its own record lists a doubt. In LDA, the reversed state of the route by the tetragonal structure relaxed to a structure nearer to the tetragonal phase.", "r²SCAN+rVV10": 40.7, "r²SCAN": 40.3, "PBEsol": 40.8}, {"member": "0%", "note": "Its own record lists a doubt. In LDA, the reversed state of the route by the tetragonal structure relaxed to a structure nearer to the tetragonal phase.", "r²SCAN+rVV10": 37.0, "r²SCAN": 35.7, "PBEsol": 37.4}, {"member": "2%", "note": "No value, as the reversed state relaxed to a structure nearer to the tetragonal phase."}], "agreement": {"margin": 0.3, "all methods": {"on_each_member's_sign": {"agree": 2, "disagree": 0}, "on_each_pair's_order": {"agree": 1, "disagree": 0}}, "r²SCAN against r²SCAN+rVV10": {"on_each_member's_sign": {"agree": 2, "disagree": 0}, "on_each_pair's_order": {"agree": 1, "disagree": 0}, "mean_difference": -0.85, "mean_absolute_difference_as_percent_of_the_mean_size": 2.2, "mean_absolute_difference_in_changes_between_members_as_percent_of_their_mean_size": 24.3}, "PBEsol against r²SCAN+rVV10": {"on_each_member's_sign": {"agree": 2, "disagree": 0}, "on_each_pair's_order": {"agree": 1, "disagree": 0}, "mean_difference": 0.25, "mean_absolute_difference_as_percent_of_the_mean_size": 0.6, "mean_absolute_difference_in_changes_between_members_as_percent_of_their_mean_size": 8.1}}}, {"quantity": "the polarisation that reverses across the cation planes, in μC/cm²", "methods_and_checks": ["DFT, from structures that the learned potential PET-MAD proposed. Each semilocal functional has its own relaxations, and any other method is a single point on those of r²SCAN+rVV10. A film is a bulk cell, strained from its own composition's stress-free polar phase. The nearest checks against measurements follow, for r²SCAN+rVV10. The polarisation by the tetragonal route, against spontaneous ones inferred from Y-doped HfO2 films: 12% off on 3 values (mark 20%). This met our marks. That polarisation, against √3 times the remanent one of (111) HfO2 films with Ce, Y or Zr: 2.1 times as large on 5 values (mark 20%); the changes are 46% off; 2 of 2 go the right way. This missed our marks. A remanent value counts only the part of a film that is polar and switches."], "members": [{"member": "-2%", "r²SCAN+rVV10": 70.2, "r²SCAN": 70.5, "PBEsol": 70.4, "LDA": 72.9}, {"member": "0%", "r²SCAN+rVV10": 69.3, "r²SCAN": 69.9, "PBEsol": 69.3, "LDA": 70.2}, {"member": "2%", "note": "The polar phase isn't kept in r²SCAN.", "r²SCAN+rVV10": 69.9, "PBEsol": 70.3, "LDA": 68.7}], "agreement": {"margin": 0.3, "all methods": {"on_each_member's_sign": {"agree": 3, "disagree": 0}, "on_each_pair's_order": {"agree": 1, "disagree": 1, "too_close_to_tell": 1}}, "PBEsol against r²SCAN+rVV10": {"on_each_member's_sign": {"agree": 3, "disagree": 0}, "on_each_pair's_order": {"agree": 2, "disagree": 0, "too_close_to_tell": 1}, "mean_difference": 0.2, "mean_absolute_difference_as_percent_of_the_mean_size": 0.3, "mean_absolute_difference_in_changes_between_members_as_percent_of_their_mean_size": 44.4}, "LDA against r²SCAN+rVV10": {"on_each_member's_sign": {"agree": 3, "disagree": 0}, "on_each_pair's_order": {"agree": 1, "disagree": 1, "too_close_to_tell": 1}, "mean_difference": 0.8, "mean_absolute_difference_as_percent_of_the_mean_size": 2.3, "mean_absolute_difference_in_changes_between_members_as_percent_of_their_mean_size": 433.3}, "r²SCAN against r²SCAN+rVV10": {"on_each_member's_sign": {"agree": 2, "disagree": 0}, "on_each_pair's_order": {"agree": 1, "disagree": 0}, "mean_difference": 0.45, "mean_absolute_difference_as_percent_of_the_mean_size": 0.6, "mean_absolute_difference_in_changes_between_members_as_percent_of_their_mean_size": 33.3}}}]}